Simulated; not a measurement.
{"formula": "CoPdSb4", "space_group": "P2/m", "property": "plasma frequency and Fermi velocity", "method": {"name": "r²SCAN", "program": "The DFT code and BoltzTraP2 26.3.1", "known_error": "In our tests on 28 metals, its plasma frequencies missed the measured ones by 13% in the median and were mostly too high, most of all in the magnets Fe and FeSn, at 1.7 and 2.6 times the measured."}, "notes": ["BoltzTraP2 interpolated the bands from 1098 irreducible k-points. The sums over the Fermi surface are at 300 K, without spin–orbit coupling. The plasma frequency is Drude's, unscreened. All electrons are taken to have one mean free path λ, which isn't calculated. Correlations that make electrons heavier are left out.", "The remaining notes are on the crystal's structure and ground state.", "r²SCAN puts the magnetic metals Cr, Fe and Co too low in energy beside many of their compounds, so one that has been made can seem unstable, most of all where that element is among its competing phases."], "structure": {"cell": {"a": 5.328, "b": 3.831, "c": 6.463, "beta": 89.9}, "sites": [["Co", "1a", 0, 0, 0], ["Pd", "1h", 0.5, 0.5, 0.5], ["Sb", "2m", 0.1966, 0, 0.6516], ["Sb", "2n", 0.2762, 0.5, 0.1264]], "relaxed_in": "r²SCAN", "starting_structure": "a calculated one, made by putting other elements into a structure from the Materials Project or the Crystallography Open Database and relaxing it with the learned potential PET-OMat"}, "values": {"plasma_frequency_eV": 3.64, "rms_fermi_velocity_1e5_m_per_s": 6.62, "resistivity_times_mean_free_path_1e-16_ohm_m2": 25.9, "lowest_plasma_frequency_eV": 2.59, "highest_plasma_frequency_eV": 4.64, "resistivity_times_mean_free_path_along_best_axis_1e-16_ohm_m2": 16.3, "resistivity_times_mean_free_path_along_worst_axis_1e-16_ohm_m2": 50.9}, "ground_state": {"method": "r²SCAN", "program": "dft", "energy_above_hull_meV_per_atom": 8, "magnetic_order": "none"}, "notes_on_the_results": {"notes": ["The plasma frequency is 4.64 eV along b, 3.39 at 14° from the normal to the bc plane and 2.59 at 14° from c, with a root mean square of 3.64. On their own k-mesh, these sums have 0.25 states per eV and atom at the Fermi level.", "The resistivity times λ is 16.3 × 10⁻¹⁶ Ω m² along b, 28.5 at 10° from the normal to the bc plane and 50.9 at 10° from c, with a harmonic mean of 25.9."]}, "run_times": {"this_property": ["r²SCAN single point with band energies (6 atoms, 300 k-points, bands at 155 k-points): 32 s on 4 vCPUs (AMD EPYC).", "r²SCAN single point with band energies, 4 runs (6 atoms, 300 k-points): from 11 s (bands at 416 k-points) to 23 s (bands at 320 k-points) on 16 vCPUs, summing to 68 s.", "BoltzTraP2, band interpolation and Boltzmann transport, 3 runs (6 atoms, 6 bands): from 9 s (155 irreducible k-points) to 14 s (1,098 irreducible k-points) on 4 vCPUs (AMD EPYC), summing to 32 s.", "Together these used 22 vCPU-minutes."]}}